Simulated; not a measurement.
{"subject": "A step of wet etching: the Si–Si bond of Si(SiH₃)(OH)₂–SiH₃, attacked in water by water, with 6 further water molecules", "context": "The cluster is a free molecule that stands for one site of silicon, with no lattice to hold it. The etchant is met in rinses and every aqueous bath. Clusters and etchants are crossed systematically, so this needn't be a workable etch, and one step's rate isn't a film's etch rate.", "cluster_smiles": "O[Si:1](O)([SiH3])[SiH3:2]", "etchant_smiles": "[OH2:3]", "numbered_atoms": "1 is the centre, 2 leaves it, and 3 or an atom like it attacks. Protons on N, O, S and halogens are free to move, so the names are of the starting forms.", "total_charge": 0, "method": {"search": "A learned potential (OrbMol-v2), with a correction for the solvent that we fitted to DFT, searched at random for the complexes, intermediates and saddles, with protons passing directly or by way of the other molecules. It kept only paths on which the named etchant breaks the named bond, though a water may bind the centre too, and which leave the cluster's other bonds whole. So an attack by another of the molecules, on another bond or on a capping group may be faster. Most of that search ran on a quicker network that we taught to copy the potential, which then refined the lowest. All structures are closed shells, so no path by way of radicals, or of the solid's own electrons and holes, was searched.", "structures_and_vibrations": "B3LYP-D4 in PySCF, in a C-PCM continuum of water with SMD's radii (but at least 2 Å for metals), then converged the lowest candidates, followed each saddle downhill to both its ends by relaxations in short steps, and gave the vibrations, by differences of its forces. Its basis is def2-SVP on H to F, and def2-TZVP on heavier atoms without the main groups' f functions, with diffuse functions on N, chalcogens and halogens. Every structure, vibration and energy here is from DFT or beyond. ", "energies": "Final energies are single points by PySCF, in the def2-TZVPD basis with density fitting, in SMD's continuum of water at 25 °C, with SMD18's radii for Br and I and at least 2 Å for each metal. Elements past Kr have def2's scalar-relativistic core potentials, and there is no other relativity, no spin–orbit coupling and no counterpoise correction. The second continuum is C-PCM, with 1.2 times the van der Waals radii (1.32 Å for H, and at least 2.4 Å for metals) and no surface tensions. The values in a vacuum are on the same structures. There most ions with two or more negative charges don't bind their last electrons, which only the basis holds in. CCSD(T) is a composite estimate of its basis limit in a vacuum, with ωB97M-V's solvation energy added: Hartree–Fock in quadruple zeta, MP2's correlation extrapolated from triple and quadruple zeta (both by PySCF), and Psi4's DLPNO-CCSD(T) less its local MP2 in triple zeta, with its normal cut-offs, but for a tight one on pairs and looser ones on triples. The bases are jun-cc-pV(n+d)Z for H, B to F and Al to Cl, cc-pwCVnZ for the d block, and aug-cc-pwCVnZ less its highest diffuse shell for the heavier p block, with core potentials from Cu on. The d block's outer cores and the heavier p block's d shells are correlated, and other cores are frozen. On 14 small reactions of ours, the local approximation was 0.014 eV (0.6% of their mean size) from canonical CCSD(T) on average, and at most 0.04 eV (3%), and bound every complex a little too weakly.", "charges_and_bond_orders": "Charges, Wiberg's bond orders (both in intrinsic atomic orbitals) and frontier levels are ωB97M-V's in SMD. Atoms are numbered by their lines in that point's own structure, and angles are in degrees.", "free_energies": "A free energy adds to each method's energy the zero-point and thermal terms of a rigid rotor and harmonic oscillator, with Grimme's free-rotor entropy for soft modes, at 1 mol/L. Each state is the lowest arrangement that was found for it, with no symmetry number or entropy of conformers, so values are for one bond. Changes of conformer and of hydrogen bonds, the moves of protons away from an intermediate's centre or within the reactants' and products' complexes, and a metal's uptake of water are all taken to be fast.", "barriers_and_rates": "The barrier is the largest rise in free energy along the path, from the separate reactants, their complex, or any intermediate that is reached before that rise's top. B3LYP-D4, with estimated thermal terms, judges which minima off the path are so reached. But where such a minimum seemed deep enough to raise the barrier, and its way in lay within about 30 kJ/mol of that top, ωB97M-V at 25 °C settles it for all methods. Every method's barrier is along the path that is lowest by ωB97M-V, which needn't be its own lowest. Rates are Eyring's, with no tunnelling or recrossing. The continuum is that of pure water at 25 °C at every temperature, which is a rough stand-in for a hot or concentrated bath, and its own entropy is counted in the energy. Bringing molecules together costs a gas's entropy here, so a barrier from the separate reactants probably grows too fast with temperature, by roughly 15 kJ/mol in 100 K, and these rates give no reliable activation energy."}, "known_errors": "These calculations missed their check against measurements, in every method. On 31 measured rates of molecules in water, ωB97M-V's barriers are 13 kJ/mol (17%) off on average, which is over a hundredfold in rate. It orders 49 of 53 clearly different pairs of molecules' rates rightly, but its differences are about as far off as the measured ones are large. Against 19 etch rates of Si, Ge and their compounds, each taken as one site's barrier, it's 27 kJ/mol (30%) off, and orders only 16 of 21 clear pairs rightly, so it doesn't predict selectivities. Its 22 activation energies are 30 kJ/mol (51%) too low on average. No molecule tested an oxidation, fluoride's attack on Si, or any bond of Si or Ge but Si–O, and nothing tested HfO₂, ZrO₂, a low-k film or any III–V compound but AlN. For Si–Si and Si–H bonds, ωB97M-V's barriers are 4 kJ/mol (5%) off on average against five etch rates of silicon, in baths with no oxidant. In our own tests, three new searches in place of the one, with an earlier and less thorough way of following them up, moved 102 barriers by 4 kJ/mol (6%) on average, 13 of them by over 10, and by at most 26. Converging and vibrating the structures again in a triple-zeta basis on every atom moved 21 smaller cases' barriers by 1.2 kJ/mol (1.4%) on average, and by at most 4. The forces leave out the grid's response. Adding it, on a finer grid, moved 34 structures' free energies by 0.3 kJ/mol on average (0.4% of a typical barrier), and by at most 3.", "separate_reactants": {"about": "The zero of every level is the cluster alone at 1 mol/L, and the etchant together with its waters at 7.9 mol/L, which is pure water's 55.3 shared among such clusters, each in the continuum.", "cluster": {"centre": "Si2", "centre's_charge": 1.08, "centre's_neighbours": [{"atoms": "Si2–Si5", "group": "SiH₃, which leaves", "length_ang": 2.353, "bond_order": 0.93, "charge": 0.33}, {"atoms": "Si2–O1", "group": "OH", "length_ang": 1.664, "bond_order": 0.75, "charge": -0.91, "hydrogen_bonds_accepted": 0, "angle_from_the_leaving_atom": 111}, {"atoms": "Si2–O3", "group": "OH", "length_ang": 1.664, "bond_order": 0.75, "charge": -0.91, "hydrogen_bonds_accepted": 0, "angle_from_the_leaving_atom": 104}, {"atoms": "Si2–Si4", "group": "SiH₃", "length_ang": 2.353, "bond_order": 0.93, "charge": 0.33, "angle_from_the_leaving_atom": 115}], "highest_filled_eV": -9.265, "lowest_empty_eV": 0.773}, "etchant_with_its_waters": {"molecules": "7 H₂O", "highest_filled_eV": -11.264}}, "mechanism": "associative: the centre takes a new group, and the bond breaks afterwards", "lowest_path_found": [{"point": "the reactants' complex", "molecules": "Si₃H₈O₂ + 7 H₂O", "free_energy_at_25_C_kJ_per_mol": {"ωB97M-V": 9.7, "PBE0-D3(BJ)": 1.3, "r²SCAN-D4": 1.3, "LC-ωPBE-D3(BJ)": 10.0, "ωB97M-V in C-PCM": 8.2}, "energy_without_thermal_terms_by_ωB97M-V_kJ_per_mol": -54.0, "centre": "Si2", "centre's_charge": 1.05, "centre's_neighbours": [{"atoms": "Si2–Si5", "group": "SiH₃, which leaves", "length_ang": 2.355, "bond_order": 0.94, "charge": 0.34}, {"atoms": "Si2–O1", "group": "OH", "length_ang": 1.659, "bond_order": 0.76, "charge": -0.9, "hydrogen_bonds_accepted": 1, "angle_from_the_leaving_atom": 106}, {"atoms": "Si2–O3", "group": "OH", "length_ang": 1.661, "bond_order": 0.76, "charge": -0.89, "hydrogen_bonds_accepted": 1, "angle_from_the_leaving_atom": 112}, {"atoms": "Si2–Si4", "group": "SiH₃", "length_ang": 2.355, "bond_order": 0.93, "charge": 0.33, "angle_from_the_leaving_atom": 114}]}, {"point": "saddle 1", "what": "Between the two ends of its descents, Si2–O10 forms and H28 moves from O10 to O9.", "unstable_mode_per_cm": "562i", "that_mode_mostly_changes": ["O10–H28", "O9–H28"], "free_energy_at_25_C_kJ_per_mol": {"ωB97M-V": 70.5, "PBE0-D3(BJ)": 62.9, "r²SCAN-D4": 55.6, "LC-ωPBE-D3(BJ)": 69.5, "ωB97M-V in C-PCM": 82.2}, "energy_without_thermal_terms_by_ωB97M-V_kJ_per_mol": 17.0, "note": "By ωB97M-V, with the thermal terms, it lies under a neighbouring minimum, and so is no barrier from that side.", "centre": "Si2", "centre's_charge": 1.15, "centre's_neighbours": [{"atoms": "Si2–Si5", "group": "SiH₃, which leaves", "length_ang": 2.435, "bond_order": 0.81, "charge": 0.19}, {"atoms": "Si2–O1", "group": "OH", "length_ang": 1.695, "bond_order": 0.68, "charge": -0.86, "hydrogen_bonds_accepted": 1, "angle_from_the_leaving_atom": 89}, {"atoms": "Si2–O3", "group": "OH", "length_ang": 1.706, "bond_order": 0.67, "charge": -0.87, "hydrogen_bonds_accepted": 1, "angle_from_the_leaving_atom": 97}, {"atoms": "Si2–Si4", "group": "SiH₃", "length_ang": 2.368, "bond_order": 0.89, "charge": 0.28, "angle_from_the_leaving_atom": 96}, {"atoms": "Si2–O10", "group": "OH", "length_ang": 1.955, "bond_order": 0.36, "charge": -0.77, "hydrogen_bonds_accepted": 2, "angle_from_the_leaving_atom": 175}], "other_changing_bonds": [{"atoms": "O9–H28", "length_ang": 1.175, "bond_order": 0.46}, {"atoms": "O10–H28", "length_ang": 1.251, "bond_order": 0.39}], "other_imaginary_modes_counted_as_real_per_cm": ["17i"]}, {"point": "intermediate 1", "what": "an adduct", "molecules": "Si₃H₉O₃⁻ + H₃O⁺ + 5 H₂O", "free_energy_at_25_C_kJ_per_mol": {"ωB97M-V": 77.3, "PBE0-D3(BJ)": 68.9, "r²SCAN-D4": 61.6, "LC-ωPBE-D3(BJ)": 77.8, "ωB97M-V in C-PCM": 86.6}, "energy_without_thermal_terms_by_ωB97M-V_kJ_per_mol": 12.6, "centre": "Si2", "centre's_charge": 1.18, "centre's_neighbours": [{"atoms": "Si2–Si5", "group": "SiH₃, which leaves", "length_ang": 2.45, "bond_order": 0.78, "charge": 0.18}, {"atoms": "Si2–O1", "group": "OH", "length_ang": 1.709, "bond_order": 0.66, "charge": -0.87, "hydrogen_bonds_accepted": 1, "angle_from_the_leaving_atom": 88}, {"atoms": "Si2–O3", "group": "OH", "length_ang": 1.714, "bond_order": 0.66, "charge": -0.88, "hydrogen_bonds_accepted": 1, "angle_from_the_leaving_atom": 89}, {"atoms": "Si2–Si4", "group": "SiH₃", "length_ang": 2.378, "bond_order": 0.87, "charge": 0.26, "angle_from_the_leaving_atom": 93}, {"atoms": "Si2–O10", "group": "OH", "length_ang": 1.845, "bond_order": 0.47, "charge": -0.85, "hydrogen_bonds_accepted": 2, "angle_from_the_leaving_atom": 176}]}, {"point": "saddle 2", "what": "Between the two ends of its descents, Si2–Si5 breaks.", "unstable_mode_per_cm": "107i", "that_mode_mostly_changes": ["Si2–Si5"], "free_energy_at_25_C_kJ_per_mol": {"ωB97M-V": 83.0, "PBE0-D3(BJ)": 75.6, "r²SCAN-D4": 71.9, "LC-ωPBE-D3(BJ)": 92.6, "ωB97M-V in C-PCM": 85.1}, "energy_without_thermal_terms_by_ωB97M-V_kJ_per_mol": 26.7, "centre": "Si2", "centre's_charge": 1.38, "centre's_neighbours": [{"atoms": "Si2–Si5", "group": "SiH₃, which leaves", "length_ang": 3.01, "bond_order": 0.36, "charge": -0.16}, {"atoms": "Si2–O1", "group": "OH", "length_ang": 1.684, "bond_order": 0.69, "charge": -0.87, "hydrogen_bonds_accepted": 1, "angle_from_the_leaving_atom": 83}, {"atoms": "Si2–O3", "group": "OH", "length_ang": 1.71, "bond_order": 0.61, "charge": -0.89, "hydrogen_bonds_accepted": 1, "angle_from_the_leaving_atom": 176}, {"atoms": "Si2–Si4", "group": "SiH₃", "length_ang": 2.326, "bond_order": 0.92, "charge": 0.31, "angle_from_the_leaving_atom": 79}, {"atoms": "Si2–O10", "group": "OH", "length_ang": 1.679, "bond_order": 0.7, "charge": -0.87, "hydrogen_bonds_accepted": 1, "angle_from_the_leaving_atom": 84}]}, {"point": "intermediate 2", "what": "an intermediate with the bond broken and a new group on the centre", "molecules": "Si₂H₆O₃ + SiH₃⁻ + H₃O⁺ + 5 H₂O", "free_energy_at_25_C_kJ_per_mol": {"ωB97M-V": 62.0, "PBE0-D3(BJ)": 54.8, "r²SCAN-D4": 47.3, "LC-ωPBE-D3(BJ)": 75.2, "ωB97M-V in C-PCM": 68.3}, "energy_without_thermal_terms_by_ωB97M-V_kJ_per_mol": 4.0, "centre": "Si2", "centre's_charge": 1.52, "centre's_neighbours": [{"atoms": "Si2–Si5", "group": "SiH₃, which leaves", "length_ang": 4.281, "bond_order": 0, "charge": -0.27}, {"atoms": "Si2–O1", "group": "OH", "length_ang": 1.66, "bond_order": 0.73, "charge": -0.88, "hydrogen_bonds_accepted": 1, "angle_from_the_leaving_atom": 148}, {"atoms": "Si2–O3", "group": "OH", "length_ang": 1.642, "bond_order": 0.76, "charge": -0.91, "hydrogen_bonds_accepted": 1, "angle_from_the_leaving_atom": 97}, {"atoms": "Si2–Si4", "group": "SiH₃", "length_ang": 2.341, "bond_order": 0.91, "charge": 0.31, "angle_from_the_leaving_atom": 77}, {"atoms": "Si2–O10", "group": "OH", "length_ang": 1.651, "bond_order": 0.73, "charge": -0.9, "hydrogen_bonds_accepted": 1, "angle_from_the_leaving_atom": 44}], "imaginary_modes_counted_as_real_per_cm": ["24i"]}, {"point": "saddle 3", "what": "Between the two ends of its descents, H13 moves from O1 to Si5.", "unstable_mode_per_cm": "580i", "that_mode_mostly_changes": ["Si5–H13", "O1–H13"], "free_energy_at_25_C_kJ_per_mol": {"ωB97M-V": 62.6, "PBE0-D3(BJ)": 55.7, "r²SCAN-D4": 43.7, "LC-ωPBE-D3(BJ)": 73.2, "ωB97M-V in C-PCM": 70.4}, "energy_without_thermal_terms_by_ωB97M-V_kJ_per_mol": 16.6, "centre": "Si2", "centre's_charge": 1.5, "centre's_neighbours": [{"atoms": "Si2–Si5", "group": "SiH₃, which leaves", "length_ang": 4.115, "bond_order": 0, "charge": -0.13}, {"atoms": "Si2–O1", "group": "OH", "length_ang": 1.641, "bond_order": 0.77, "charge": -0.92, "hydrogen_bonds_accepted": 2, "angle_from_the_leaving_atom": 42}, {"atoms": "Si2–O3", "group": "OH", "length_ang": 1.645, "bond_order": 0.78, "charge": -0.92, "hydrogen_bonds_accepted": 0, "angle_from_the_leaving_atom": 115}, {"atoms": "Si2–Si4", "group": "SiH₃", "length_ang": 2.342, "bond_order": 0.91, "charge": 0.3, "angle_from_the_leaving_atom": 71}, {"atoms": "Si2–O8", "group": "OH", "length_ang": 1.67, "bond_order": 0.7, "charge": -0.89, "hydrogen_bonds_accepted": 1, "angle_from_the_leaving_atom": 137}], "other_changing_bonds": [{"atoms": "O1–H13", "length_ang": 1.135, "bond_order": 0.49}, {"atoms": "Si5–H13", "length_ang": 1.967, "bond_order": 0.41}]}, {"point": "the products' complex", "molecules": "Si₂H₆O₃ + SiH₄ + 6 H₂O", "free_energy_at_25_C_kJ_per_mol": {"ωB97M-V": -101.1, "PBE0-D3(BJ)": -83.4, "r²SCAN-D4": -96.7, "LC-ωPBE-D3(BJ)": -89.5, "ωB97M-V in C-PCM": -104.7}, "energy_without_thermal_terms_by_ωB97M-V_kJ_per_mol": -151.2, "centre": "Si2", "centre's_charge": 1.51, "centre's_neighbours": [{"atoms": "Si2–Si5", "group": "SiH₄, which leaves", "length_ang": 4.129, "bond_order": 0, "charge": 0.57}, {"atoms": "Si2–O1", "group": "OH", "length_ang": 1.654, "bond_order": 0.71, "charge": -0.89, "hydrogen_bonds_accepted": 1}, {"atoms": "Si2–O3", "group": "OH", "length_ang": 1.641, "bond_order": 0.79, "charge": -0.93, "hydrogen_bonds_accepted": 0}, {"atoms": "Si2–Si4", "group": "SiH₃", "length_ang": 2.341, "bond_order": 0.92, "charge": 0.31}, {"atoms": "Si2–O10", "group": "OH", "length_ang": 1.646, "bond_order": 0.78, "charge": -0.93, "hydrogen_bonds_accepted": 0}]}], "barrier": {"at_25_C_kJ_per_mol": {"ωB97M-V": 83.0, "PBE0-D3(BJ)": 75.6, "r²SCAN-D4": 71.9, "LC-ωPBE-D3(BJ)": 92.6, "ωB97M-V in C-PCM": 86.6}, "range_over_the_methods_kJ_per_mol": 20.7, "that_range_as_percent_of_ωB97M-V's_barrier": 25, "by_ωB97M-V_it_runs": "from the separate reactants to saddle 2", "its_parts_by_ωB97M-V_kJ_per_mol": {"energy_in_a_vacuum": 38.6, "the_continuum": -11.9, "zero_point_energy": 5.0, "thermal_enthalpy": -3.9, "minus_T_times_entropy": 55.1}, "the_same_rise_by_the_structures'_B3LYP-D4_kJ_per_mol": 89.3}, "rates": [{"celsius": 25, "barrier_by_ωB97M-V_kJ_per_mol": 83.0, "log10_of_the_rate_per_second_in_pure_water": {"ωB97M-V": -1.7, "PBE0-D3(BJ)": -0.5, "r²SCAN-D4": 0.2, "LC-ωPBE-D3(BJ)": -3.4, "ωB97M-V in C-PCM": -2.4}}, {"celsius": 80, "barrier_by_ωB97M-V_kJ_per_mol": 93.7, "log10_of_the_rate_per_second_in_pure_water": {"ωB97M-V": -1.0, "PBE0-D3(BJ)": 0.1, "r²SCAN-D4": 0.6, "LC-ωPBE-D3(BJ)": -2.4, "ωB97M-V in C-PCM": -1.6}}, {"celsius": 160, "barrier_by_ωB97M-V_kJ_per_mol": 109.6, "log10_of_the_rate_per_second_in_pure_water": {"ωB97M-V": -0.3, "PBE0-D3(BJ)": 0.6, "r²SCAN-D4": 1.1, "LC-ωPBE-D3(BJ)": -1.4, "ωB97M-V in C-PCM": -0.8}}], "another_path": {"mechanism": "associative: the centre takes a new group, and the bond breaks afterwards", "points": ["the reactants' complex", {"point": "saddle 4", "what": "Between the two ends of its descents, Si2–O10 forms.", "unstable_mode_per_cm": "51i", "that_mode_mostly_changes": ["Si2–O10"], "free_energy_at_25_C_kJ_per_mol": {"ωB97M-V": 61.6, "PBE0-D3(BJ)": 61.5, "r²SCAN-D4": 57.4, "LC-ωPBE-D3(BJ)": 66.8, "ωB97M-V in C-PCM": 61.7}, "energy_without_thermal_terms_by_ωB97M-V_kJ_per_mol": 1.4, "note": "By ωB97M-V, with the thermal terms, it lies under a neighbouring minimum, and so is no barrier from that side.", "centre": "Si2", "centre's_charge": 1.13, "centre's_neighbours": [{"atoms": "Si2–Si5", "group": "SiH₃, which leaves", "length_ang": 2.422, "bond_order": 0.84, "charge": 0.2}, {"atoms": "Si2–O1", "group": "OH", "length_ang": 1.692, "bond_order": 0.69, "charge": -0.86, "hydrogen_bonds_accepted": 1, "angle_from_the_leaving_atom": 99}, {"atoms": "Si2–O3", "group": "OH", "length_ang": 1.688, "bond_order": 0.7, "charge": -0.87, "hydrogen_bonds_accepted": 1, "angle_from_the_leaving_atom": 99}, {"atoms": "Si2–Si4", "group": "SiH₃", "length_ang": 2.358, "bond_order": 0.91, "charge": 0.32, "angle_from_the_leaving_atom": 98}, {"atoms": "Si2–O10", "group": "OH₂", "length_ang": 2.127, "bond_order": 0.25, "charge": -0.74, "hydrogen_bonds_accepted": 0, "angle_from_the_leaving_atom": 178}]}, {"point": "intermediate 3", "what": "an adduct", "molecules": "Si₃H₁₀O₃ + 6 H₂O", "free_energy_at_25_C_kJ_per_mol": {"ωB97M-V": 63.4, "PBE0-D3(BJ)": 61.9, "r²SCAN-D4": 57.0, "LC-ωPBE-D3(BJ)": 69.4, "ωB97M-V in C-PCM": 65.5}, "energy_without_thermal_terms_by_ωB97M-V_kJ_per_mol": -3.8, "centre": "Si2", "centre's_charge": 1.15, "centre's_neighbours": [{"atoms": "Si2–Si5", "group": "SiH₃, which leaves", "length_ang": 2.458, "bond_order": 0.81, "charge": 0.17}, {"atoms": "Si2–O1", "group": "OH", "length_ang": 1.681, "bond_order": 0.72, "charge": -0.9, "hydrogen_bonds_accepted": 0, "angle_from_the_leaving_atom": 97}, {"atoms": "Si2–O3", "group": "OH", "length_ang": 1.712, "bond_order": 0.65, "charge": -0.84, "hydrogen_bonds_accepted": 2, "angle_from_the_leaving_atom": 96}, {"atoms": "Si2–Si4", "group": "SiH₃", "length_ang": 2.362, "bond_order": 0.9, "charge": 0.29, "angle_from_the_leaving_atom": 93}, {"atoms": "Si2–O10", "group": "OH₂", "length_ang": 1.99, "bond_order": 0.33, "charge": -0.73, "hydrogen_bonds_accepted": 0, "angle_from_the_leaving_atom": 178}]}, {"point": "saddle 5", "what": "Between the two ends of its descents, Si2–Si5 breaks and H30 moves from O10 to O11.", "unstable_mode_per_cm": "110i", "that_mode_mostly_changes": ["Si2–Si5"], "free_energy_at_25_C_kJ_per_mol": {"ωB97M-V": 85.3, "PBE0-D3(BJ)": 78.8, "r²SCAN-D4": 73.5, "LC-ωPBE-D3(BJ)": 97.4, "ωB97M-V in C-PCM": 93.8}, "energy_without_thermal_terms_by_ωB97M-V_kJ_per_mol": 18.9, "centre": "Si2", "centre's_charge": 1.37, "centre's_neighbours": [{"atoms": "Si2–Si5", "group": "SiH₃, which leaves", "length_ang": 3.019, "bond_order": 0.36, "charge": -0.16}, {"atoms": "Si2–O1", "group": "OH", "length_ang": 1.676, "bond_order": 0.71, "charge": -0.87, "hydrogen_bonds_accepted": 1, "angle_from_the_leaving_atom": 84}, {"atoms": "Si2–O3", "group": "OH", "length_ang": 1.693, "bond_order": 0.66, "charge": -0.85, "hydrogen_bonds_accepted": 2, "angle_from_the_leaving_atom": 83}, {"atoms": "Si2–Si4", "group": "SiH₃", "length_ang": 2.326, "bond_order": 0.92, "charge": 0.31, "angle_from_the_leaving_atom": 79}, {"atoms": "Si2–O10", "group": "OH", "length_ang": 1.709, "bond_order": 0.62, "charge": -0.87, "hydrogen_bonds_accepted": 1, "angle_from_the_leaving_atom": 177}], "other_changing_bonds": [{"atoms": "O10–H30", "length_ang": 1.483, "bond_order": 0.21}, {"atoms": "O11–H30", "length_ang": 1.045, "bond_order": 0.62}]}, "intermediate 2", "saddle 3", "the products' complex"], "barrier_at_25_C_kJ_per_mol": {"ωB97M-V": 85.3, "PBE0-D3(BJ)": 78.8, "r²SCAN-D4": 73.5, "LC-ωPBE-D3(BJ)": 97.4, "ωB97M-V in C-PCM": 93.8}}, "net_reaction": {"about": "That bond's reaction with the neutral reagent, between separate molecules in the continuum with no explicit water, each at 1 mol/L but for water, which is pure. Against eight measured equilibria, ωB97M-V's net reactions are 28 kJ/mol (109%) too favourable for the four in which HF replaces a borate's OH, and 6 (47%) off on average for the rest.", "smiles": "O + O[Si](O)([SiH3])[SiH3] >> O[Si](O)(O)[SiH3] + [SiH4]", "free_energy_at_25_C_kJ_per_mol": {"ωB97M-V": -127.6, "PBE0-D3(BJ)": -106.6, "r²SCAN-D4": -122.2, "LC-ωPBE-D3(BJ)": -113.1, "CCSD(T)": -122.5, "ωB97M-V in C-PCM": -131.7}, "energy_without_thermal_terms_by_ωB97M-V_kJ_per_mol": -112.7}, "other_saddles_or_held_points": {"about": "These are the structures' own B3LYP-D4 energies, with no thermal terms, above the reactants' complex. None is on the paths above.", "list": [{"between": ["the reactants' complex", "intermediate 2"], "is_a_saddle": true, "energy_kJ_per_mol": 111.8, "changing_bonds_ang": ["Si–Si 3.17"]}]}, "starts_in_the_search": 9185, "series": ["Si–SiH₃, with OH or SiH₃ on the centre, in which what changes is the number of SiH₃ groups on the centre", "Si(SiH₃)–SiH₃, with H or OH on the centre, in which what changes is the number of OH groups on the centre", "Si(SiH₃)–SiH₃, with OH or F on the centre, in which what changes is the number of F groups on the centre", "M(OH)₂ with two M′H₃ groups, one of which leaves, in which what changes is the elements M and M′", "Si(SiH₃)(OH)₂–SiH₃ with each etchant"], "structures_ang": {"the separate cluster": ["O -1.272 -1.494 0.429", "Si -0.250 -0.180 0.429", "O -0.117 0.490 1.946", "Si -1.259 1.321 -1.077", "Si 1.951 -0.820 -0.104", "H -1.014 -2.288 0.924", "H -0.899 0.903 2.347", "H -2.605 1.724 -0.587", "H -0.422 2.542 -1.217", "H -1.409 0.693 -2.417", "H 2.867 0.349 -0.034", "H 1.998 -1.378 -1.482", "H 2.433 -1.861 0.844"], "the reactants' complex": ["O -0.699 -1.115 1.110", "Si 0.647 -1.702 0.339", "O 1.519 -0.478 -0.370", "Si 2.141 -2.634 1.903", "Si -0.159 -3.230 -1.262", "O -1.875 2.587 0.876", "O 0.464 0.977 -2.343", "O -2.074 0.231 -2.800", "O -0.363 1.040 2.646", "O 0.397 3.087 -0.509", "O 2.011 1.660 1.307", "O -2.795 0.193 -0.194", "H -0.572 -0.356 1.755", "H 1.131 0.018 -1.146", "H 2.575 -1.598 2.880", "H 1.490 -3.741 2.654", "H 3.351 -3.178 1.229", "H 0.977 -3.810 -2.028", "H -1.085 -2.571 -2.222", "H -0.887 -4.342 -0.594", "H -2.375 3.397 1.057", "H -1.089 2.860 0.330", "H 0.957 1.029 -3.175", "H -0.460 0.686 -2.583", "H -2.107 -0.687 -3.110", "H -2.385 0.192 -1.854", "H -0.965 1.645 2.156", "H 0.533 1.312 2.346", "H 0.414 2.415 -1.228", "H 1.040 2.738 0.147", "H 2.011 0.867 0.720", "H 2.929 1.793 1.585", "H -2.583 1.091 0.150", "H -2.113 -0.375 0.228"], "saddle 1": ["O 0.897 0.296 -0.558", "Si 0.801 -1.189 0.252", "O -0.406 -2.319 -0.167", "Si 2.012 -1.500 2.264", "Si 2.546 -2.057 -1.209", "O 0.146 2.077 2.494", "O -2.753 -1.541 -1.392", "O -0.305 0.754 -3.000", "O -2.536 0.564 0.198", "O -0.588 -0.335 1.329", "O -1.708 2.511 -1.327", "O 0.246 3.629 0.237", "H 0.460 1.055 -0.139", "H -0.090 -3.049 -0.721", "H 3.036 -2.576 2.130", "H 1.165 -1.840 3.445", "H 2.748 -0.247 2.606", "H 2.800 -3.528 -1.067", "H 2.347 -1.842 -2.679", "H 3.863 -1.413 -0.897", "H 1.024 1.955 2.888", "H -0.102 1.187 2.149", "H -3.459 -2.176 -1.196", "H -1.940 -1.914 -0.972", "H -0.911 0.020 -3.187", "H 0.190 0.470 -2.197", "H -2.776 -0.172 -0.437", "H -1.591 0.142 0.754", "H -0.939 -0.920 2.019", "H -0.998 2.956 -0.800", "H -2.239 1.347 -0.379", "H -1.232 1.987 -2.012", "H 0.229 3.119 1.086", "H 0.063 4.547 0.485"], "intermediate 1": ["O 1.024 0.430 -0.177", "Si 0.704 -1.128 0.449", "O -0.484 -2.127 -0.277", "Si 1.926 -1.891 2.341", "Si 2.367 -2.012 -1.117", "O -0.336 2.148 2.518", "O -1.143 -1.601 -2.897", "O -0.105 0.921 -2.631", "O -2.798 0.412 0.247", "O -0.574 -0.356 1.534", "O -1.872 2.202 -1.327", "O -0.550 3.684 0.304", "H 0.591 1.165 0.287", "H -1.355 -2.085 0.148", "H 2.662 -3.159 2.059", "H 1.144 -2.120 3.595", "H 2.972 -0.880 2.683", "H 2.451 -3.511 -1.145", "H 2.215 -1.627 -2.561", "H 3.767 -1.585 -0.777", "H 0.516 2.221 2.974", "H -0.396 1.199 2.227", "H -0.888 -1.872 -1.981", "H -0.640 -2.187 -3.483", "H 0.456 0.738 -1.838", "H -0.484 0.032 -2.851", "H -1.998 0.125 0.774", "H -3.425 0.772 0.892", "H -0.865 -0.932 2.257", "H -1.331 2.821 -0.710", "H -2.291 1.494 -0.704", "H -1.183 1.693 -1.918", "H -0.421 3.143 1.131", "H 0.343 3.875 -0.023"], "saddle 2": ["O 0.441 -2.028 -0.341", "Si 1.183 -0.978 0.747", "O -0.255 -0.229 1.290", "Si 2.128 -1.888 2.668", "Si 3.699 -2.184 -0.384", "O -0.634 2.334 1.952", "O -1.341 -0.769 -2.002", "O 0.100 1.581 -1.813", "O -3.743 2.518 -0.631", "O 1.775 0.454 0.103", "O -1.277 3.164 -0.383", "O -3.570 -0.162 -0.533", "H 1.046 -2.627 -0.804", "H -0.879 -0.800 1.761", "H 1.293 -1.774 3.908", "H 3.417 -1.201 2.950", "H 2.401 -3.335 2.462", "H 4.799 -2.835 0.427", "H 3.329 -3.349 -1.290", "H 4.544 -1.380 -1.358", "H 0.196 2.711 2.281", "H -0.438 1.376 1.760", "H -0.723 -1.316 -1.457", "H -1.444 -1.241 -2.843", "H 0.761 1.242 -1.165", "H -0.456 0.789 -2.010", "H -4.116 2.787 -1.485", "H -3.744 1.521 -0.639", "H 2.666 0.354 -0.266", "H -1.018 2.892 0.575", "H -2.272 2.932 -0.503", "H -0.733 2.531 -1.005", "H -4.330 -0.655 -0.878", "H -2.803 -0.437 -1.095"], "intermediate 2": ["O 2.199 -1.147 -1.181", "Si 1.675 -0.470 0.241", "O 0.350 -1.329 0.692", "Si 3.223 -0.563 1.995", "Si 0.797 3.074 2.477", "O -1.495 0.574 1.747", "O 0.109 -1.194 -3.063", "O -3.696 -1.275 -1.088", "O -0.681 1.298 -2.066", "O 1.290 1.093 -0.123", "O -2.662 1.005 -0.492", "O -1.261 -2.489 -1.126", "H 3.007 -0.796 -1.587", "H -0.236 -1.781 0.023", "H 2.580 -0.089 3.248", "H 4.393 0.305 1.703", "H 3.701 -1.956 2.200", "H 0.277 3.006 3.907", "H 2.274 3.241 2.807", "H 0.472 4.535 2.202", "H -0.850 1.313 1.899", "H -0.919 -0.186 1.507", "H 0.965 -1.223 -2.582", "H 0.295 -1.477 -3.971", "H -4.253 -1.629 -0.377", "H -2.874 -1.830 -1.087", "H 0.059 1.333 -1.415", "H -0.511 0.465 -2.561", "H 1.021 1.686 0.654", "H -2.216 0.867 0.429", "H -3.126 0.119 -0.722", "H -1.885 1.124 -1.169", "H -1.189 -3.455 -1.166", "H -0.833 -2.149 -1.953"], "saddle 3": ["O 0.570 0.680 -0.144", "Si 0.835 -0.666 -1.045", "O 0.079 -0.605 -2.505", "Si 3.119 -1.010 -1.437", "Si 2.873 2.753 -0.002", "O -2.847 -0.635 2.012", "O -1.826 1.982 -0.593", "O 0.140 -1.956 -0.245", "O -2.641 -0.114 -2.042", "O -2.474 -1.872 -0.165", "O -0.359 0.332 2.387", "O 0.767 -2.169 2.342", "H 1.404 1.448 -0.095", "H -0.893 -0.452 -2.514", "H 3.849 -1.111 -0.146", "H 3.332 -2.275 -2.193", "H 3.700 0.109 -2.223", "H 2.750 3.951 0.924", "H 3.257 3.474 -1.282", "H 4.245 2.259 0.419", "H -3.489 0.085 1.910", "H -1.976 -0.196 2.203", "H -1.654 2.802 -1.081", "H -0.934 1.592 -0.420", "H 0.405 -2.105 0.710", "H -1.466 -1.997 -0.194", "H -3.398 0.006 -2.635", "H -2.482 0.754 -1.576", "H -2.673 -1.217 -0.922", "H -2.668 -1.364 0.727", "H -0.152 1.090 2.953", "H 0.001 0.546 1.486", "H 0.379 -1.293 2.577", "H 0.227 -2.824 2.809"], "the products' complex": ["O 0.568 -0.183 0.503", "Si 0.186 -1.721 0.029", "O 1.143 -2.056 -1.262", "Si 0.599 -3.292 1.715", "Si 3.271 0.011 2.159", "O -2.077 -0.276 -2.483", "O -1.692 2.261 -1.566", "O 0.629 -0.311 -3.277", "O -2.857 2.107 0.915", "O -1.416 -1.813 -0.337", "O 0.964 1.725 -1.375", "O -0.893 0.957 2.401", "H 0.023 0.230 1.234", "H 1.031 -1.472 -2.061", "H 2.057 -3.439 1.962", "H 0.052 -4.626 1.348", "H -0.047 -2.859 2.984", "H 2.891 1.372 1.715", "H 4.525 0.106 2.954", "H 3.519 -0.865 0.991", "H -2.900 -0.412 -2.976", "H -2.071 0.675 -2.208", "H -0.703 2.213 -1.512", "H -1.894 3.022 -2.132", "H 0.869 0.497 -2.774", "H -0.350 -0.342 -3.204", "H -2.456 2.225 0.019", "H -3.079 3.003 1.213", "H -1.744 -1.268 -1.099", "H 1.666 2.354 -1.150", "H 2.213 -0.566 3.021", "H 0.922 1.071 -0.631", "H -1.303 0.291 2.975", "H -1.646 1.380 1.911"], "saddle 4": ["O 0.550 1.293 0.497", "Si -1.015 1.149 1.127", "O -1.311 -0.241 2.039", "Si -2.820 2.122 -0.035", "Si -0.858 2.769 2.921", "O -0.319 0.678 -2.808", "O 2.368 -0.787 0.476", "O -0.440 -2.854 -0.295", "O 0.680 -2.245 2.193", "O -1.216 -0.261 -0.452", "O 1.633 -0.914 -3.852", "O 1.992 -2.455 -1.635", "H 1.089 1.991 0.898", "H -1.455 -0.084 2.984", "H -2.571 2.263 -1.496", "H -4.044 1.289 0.138", "H -3.137 3.479 0.495", "H -2.174 2.934 3.612", "H 0.137 2.480 4.000", "H -0.506 4.123 2.391", "H -1.035 0.708 -3.459", "H 0.387 0.118 -3.223", "H 3.231 -0.395 0.678", "H 1.735 -0.030 0.429", "H -0.073 -2.835 0.618", "H 0.362 -2.845 -0.862", "H -0.012 -1.549 2.226", "H 1.417 -1.802 1.720", "H -0.864 0.056 -1.328", "H 1.844 -1.499 -3.081", "H 2.452 -0.428 -4.033", "H -0.925 -1.210 -0.355", "H 2.245 -1.854 -0.888", "H 2.653 -3.165 -1.638"], "intermediate 3": ["O 2.206 0.760 1.575", "Si 1.472 -0.595 0.902", "O 0.907 -0.443 -0.707", "Si 0.645 -2.398 2.184", "Si 3.536 -1.803 0.334", "O -1.563 -1.411 -1.542", "O 0.239 2.005 -1.861", "O -2.323 1.096 -2.584", "O -2.584 -0.544 0.875", "O -0.175 0.397 1.413", "O -0.621 2.895 0.544", "O -3.251 1.972 -0.098", "H 3.172 0.783 1.522", "H 1.523 -0.787 -1.373", "H -0.515 -2.135 3.081", "H 1.756 -2.930 3.024", "H 0.253 -3.494 1.252", "H 3.294 -3.260 0.090", "H 4.253 -1.319 -0.891", "H 4.551 -1.752 1.433", "H -1.493 -2.286 -1.951", "H -0.649 -1.157 -1.277", "H 0.545 1.148 -1.479", "H 0.967 2.325 -2.414", "H -2.160 0.158 -2.344", "H -1.436 1.506 -2.486", "H -0.202 3.671 0.945", "H -2.376 -1.003 0.030", "H -1.074 -0.016 1.229", "H -0.258 1.355 1.145", "H -2.949 0.328 0.587", "H -0.231 2.796 -0.359", "H -3.015 1.711 -1.021", "H -2.445 2.428 0.220"], "saddle 5": ["O 1.648 0.862 1.407", "Si 0.711 -0.470 1.012", "O 0.455 -0.691 -0.647", "Si 0.624 -2.356 2.369", "Si 3.368 -1.758 0.378", "O -2.118 -0.831 -1.610", "O 0.638 1.613 -2.368", "O -2.214 1.855 -1.983", "O 1.080 3.160 -0.120", "O -0.763 0.326 1.349", "O -1.367 2.571 0.361", "O -2.993 -1.171 0.973", "H 2.598 0.681 1.340", "H 1.119 -1.257 -1.073", "H 0.821 -3.574 1.538", "H -0.659 -2.542 3.122", "H 1.715 -2.287 3.377", "H 4.597 -0.867 0.312", "H 3.954 -2.948 1.108", "H 3.385 -2.301 -1.042", "H -1.164 -0.866 -1.354", "H -2.221 -1.444 -2.353", "H 0.618 0.803 -1.818", "H -0.308 1.837 -2.469", "H -3.040 2.202 -2.352", "H -2.314 0.869 -1.931", "H -0.426 2.946 0.173", "H 1.416 2.448 0.472", "H -1.575 -0.243 1.309", "H -1.159 1.645 0.799", "H 1.069 2.725 -1.009", "H -1.767 2.352 -0.550", "H -2.906 -2.088 1.276", "H -2.825 -1.201 0.002"]}, "run_times": ["search by a learned potential (OrbMol-v2) plus a model of solvation (34 atoms): 823 s on 32 vCPUs (AMD EPYC).", "convergence of saddles, with the descents to their ends, by B3LYP-D4 in C-PCM water, in PySCF, 6 runs (34 atoms): 1,023 to 1,864 s each on 16 vCPUs (AMD EPYC, Intel Xeon).", "relaxation of the lowest candidates by B3LYP-D4 in C-PCM water, in PySCF, 5 runs (34 atoms): 497 to 777 s each on 16 vCPUs (AMD EPYC, Intel Xeon).", "vibrations by B3LYP-D4 in C-PCM water, in PySCF, 10 runs (34 atoms): 702 to 1,198 s each on 32 vCPUs (AMD EPYC, Intel Xeon).", "def2-TZVPD single points in PySCF, in four functionals in SMD water, and in ωB97M-V also in C-PCM and a vacuum, 11 runs (34 atoms): 684 to 1,499 s each on 8 vCPUs (AMD EPYC, Intel Xeon).", "search by a learned potential (OrbMol-v2) plus a model of solvation, 3 runs (11 to 21 atoms): 25 to 900 s each on 16 vCPUs (AMD EPYC).", "relaxation of the lowest candidates by B3LYP-D4 in C-PCM water, in PySCF, 5 runs (3 to 21 atoms): 15 to 242 s each on 4 vCPUs (AMD EPYC).", "vibrations by B3LYP-D4 in C-PCM water, in PySCF, 4 runs (3 to 13 atoms): 7 to 368 s each on 4 vCPUs (AMD EPYC).", "vibrations by B3LYP-D4 in C-PCM water, in PySCF (21 atoms): 243 s on 16 vCPUs (AMD EPYC).", "search by a learned potential (OrbMol-v2) plus a model of solvation, 2 runs (3 to 5 atoms): 10 to 16 s each on 4 vCPUs (AMD EPYC).", "def2-TZVPD single points in PySCF, in four functionals in SMD water, and in ωB97M-V also in C-PCM and a vacuum, 5 runs (3 to 21 atoms): 18 to 243 s each on 4 vCPUs (AMD EPYC, Intel Xeon)."]}